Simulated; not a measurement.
{"formula": "HoPdZn", "space_group": "P-62m", "property": "Raman spectrum", "method": {"name": "harmonic modes at Γ, from force constants by perturbation theory in r²SCAN", "program": "Our DFT code, with our own scripts for the modes and their symmetries", "known_error": "In our tests on 8 metals, half of 23 measured Raman lines were met within 2.1%, but three were 13 to 15% off."}, "notes": ["The lines' areas aren't calculated.", "The k-points can move a metal's low modes far: in our tests a denser mesh raised one by half in one metal, and made a large imaginary one real in another.", "Our tests of these vibrations against measurement had no crystal with a partly filled 4f shell in the core.", "The remaining notes are on the crystal's structure and ground state.", "A real form can lie above another if it is made at high pressure or temperature. DFT can also misrank two forms, as r²SCAN puts rutile above anatase, and hcp Co above bcc.", "Ho is calculated as trivalent, with its 4f electrons held in the core, so their moment and levels are left out. Its PAW file is pslibrary's, regenerated with an added f projector that was set by agreement with VASP."], "caution": "Some of these results are doubtful; see the notes after them.", "values": {"lines_allowed_by_symmetry": 10, "strongest_line_cm-1": null, "strongest_line_percent_of_area": null, "strongest_line_efficiency_1e-9_per_cm_per_sr": null, "total_efficiency_1e-9_per_cm_per_sr": null, "lines": [{"frequency_cm-1": 68, "symmetry": "E′", "kinetic_energy_and_motion": "Ho 74%, Pd 22%"}, {"frequency_cm-1": 79, "symmetry": "E′", "kinetic_energy_and_motion": "Pd 57%, Zn 34%"}, {"frequency_cm-1": 83, "symmetry": "A1′", "kinetic_energy_and_motion": "Ho 85%"}, {"frequency_cm-1": 87, "symmetry": "E″", "kinetic_energy_and_motion": "Ho 100%"}, {"frequency_cm-1": 118, "symmetry": "E′", "kinetic_energy_and_motion": "Pd 70%, Ho 30%"}, {"frequency_cm-1": 129, "symmetry": "E′", "kinetic_energy_and_motion": "Pd 75%, Ho 24%"}, {"frequency_cm-1": 135, "symmetry": "E″", "kinetic_energy_and_motion": "Zn 100%"}, {"frequency_cm-1": 136, "symmetry": "E′", "kinetic_energy_and_motion": "Zn 78%"}, {"frequency_cm-1": 155, "symmetry": "E′", "kinetic_energy_and_motion": "Zn 64%, Pd 36%"}, {"frequency_cm-1": 157, "symmetry": "A1′", "kinetic_energy_and_motion": "Zn 85%"}], "optical_modes_by_where_symmetry_allows_them": {"Raman": "2A1′ + 2E″", "infrared": "3A2″", "Raman and infrared": "6E′", "neither Raman nor infrared": "A1″ + 2A2′"}}, "structure": {"cell": {"a": 7.216, "c": 3.809}, "sites": [["Ho", "3f", 0.4049, 0, 0], ["Pd", "1a", 0, 0, 0], ["Pd", "2d", "1/3", "2/3", 0.5], ["Zn", "3g", 0.7491, 0, 0.5]], "relaxed_in": "r²SCAN", "starting_structure": "a calculated one from the Materials Project"}, "ground_state": {"method": "r²SCAN", "program": "our DFT code", "energy_above_hull_meV_per_atom": 13, "magnetic_order_without_4f_moments": "none"}, "notes_on_the_results": {"notes": ["In r²SCAN the crystal has no gap, so any laser would be in resonance.", "A separate calculation of its harmonic spectrum, by frozen waves, found no imaginary mode at its own wavevectors.", "The remaining notes are on the crystal's structure and ground state.", "The crystal lies 13 meV per atom above another structure of this formula, one built by analogy with a form of YPdZn, in space group Pnma."]}, "run_times": {"this_property": ["Our DFT code, r²SCAN DFPT Γ-point phonons with their ground state (9 atoms, 637 k-points): 23 min on 16 vCPUs (Intel Xeon)."]}}